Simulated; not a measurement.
{"formula": "Ba4Zr3O10", "space_group": "I4/mmm", "property": "lattice thermal conductivity", "of": {"temperature_K": 600}, "method": {"name": "the phonons' Boltzmann equation with three-phonon, four-phonon and isotope scattering, and wave-like tunnelling between branches, on forces from r²SCAN", "program": "The DFT code, phono3py 4.13 and FourPhonon 1.3, with our own scripts for the force constants", "known_error": "In our tests near 300 K, some in PBEsol, crystals that were too anharmonic for this method or had imaginary modes came out at 0.3 to 4 times the measured value."}, "notes": ["The crystal is taken as perfectly ordered, and any mixing of its elements on one kind of site, as in a solid solution, would usually lower the conductivity, and greatly if their masses differ widely.", "An element's sites are numbered in the order in which the structure lists them.", "Wavevectors q are in the reciprocal axes of the conventional cell.", "The remaining notes are on the crystal's structure and ground state.", "The gap in r²SCAN is typically 20 to 30% too narrow, by our tests."], "caution": "Some of these results are doubtful; see the notes after them.", "values": {"conductivity_W_per_m_K": null}, "structure": {"cell": {"a": 4.204, "c": 30.258}, "sites": [["Ba", "4e", 0, 0, 0.2963], ["Ba", "4e", 0, 0, 0.4311], ["Zr", "2a", 0, 0, 0], ["Zr", "4e", 0, 0, 0.1399], ["O", "4c", 0, 0.5, 0], ["O", "4e", 0, 0, 0.0695], ["O", "4e", 0, 0, 0.2089], ["O", "8g", 0, 0.5, 0.139]], "relaxed_in": "r²SCAN", "starting_structure": "a calculated one from the Alexandria database"}, "ground_state": {"method": "r²SCAN", "program": "dft", "energy_above_hull_meV_per_atom": 0, "magnetic_order": "none"}, "notes_on_the_results": {"notes": ["The conductivity isn't settled, since at 600 K the calculated widths of its phonons are on average 12.9% of their frequencies, and we trust this perturbation theory only up to 8%. Without four-phonon scattering, whose calculated rates are unsure once they are so high, the mean width would be 6.6%. The fitted force constants give no imaginary phonon.", "The solution itself came to 1.70 W/(m K), as a mean over directions. That and the figures below may be far off, and count as no values. In our tests, crystals that were too anharmonic mostly came out at 0.4 to 0.9 times their measured conductivities, but CuI at 4 times. The force constants were fitted to the forces in 68 randomly displaced supercells, with Born charges found by perturbation theory with r²SCAN.", "By direction, the solution came to 1.93 W/(m K) in the plane of a and b, and 1.24 along c.", "The heat capacity is 2.51 MJ/(m³ K). In displacements as large as classical thermal motion's, the cubic forces are 21% of the harmonic ones. The strongest bonds set that figure, which says little of a loosely held atom. Over all the modes, most of which carry little heat, the phonons' widths are on average 12.9% of their frequencies, and would be 6.6% without four-phonon scattering. Four-phonon collisions make 30% of the scattering of those that carry the heat.", "Half of the heat is carried by phonons below 117 cm⁻¹, and nine tenths below 314, in a spectrum that reaches 785. Half is carried by free paths of over 1.1 nm, in modes that hold 4.6% of the heat capacity. Half is carried by phonons that are faster than 3.0 km/s, and half by those that live longer than 0.35 ps. These medians follow whichever modes still carry the heat, so more scattering can raise them.", "By frequency, in steps of 50 cm⁻¹ from zero, the shares of the heat are 26, 21, 9, 7, 10, 13, 7, 1, 1 and 2%, with 4% above 500. By branch, counted from the lowest at each wavevector, the first 6 carry 15, 12, 6, 6, 2 and 0%, and the other 45 together 58%.", "These are the 8 modes with the largest shares of the heat on this mesh of 486 wavevectors, each with its number of equivalent wavevectors, its frequency, speed and lifetime, and their joint share: branch 4 at q = (1/9, 0, 1/3), ×8, 58 cm⁻¹, 5.3 km/s, 3.2 ps, 4.5%; branch 1 at q = (1/9, 0, 0), ×4, 28 cm⁻¹, 3.2 km/s, 11 ps, 3.3%; branch 2 at q = (1/9, 0, 1/3), ×8, 32 cm⁻¹, 3.1 km/s, 6.7 ps, 3.2%; branch 1 at q = (1/9, 0, 1/3), ×8, 32 cm⁻¹, 3.2 km/s, 6.2 ps, 3.1%; branch 3 at q = (0, 0, 1/3), ×2, 23 cm⁻¹, 6.2 km/s, 16 ps, 2.5%; branch 2 at q = (1/9, 0, 0), ×4, 30 cm⁻¹, 3.1 km/s, 7.4 ps, 2.1%; branch 1 at q = (1/9, 0, 2/3), ×8, 37 cm⁻¹, 2.9 km/s, 6.2 ps, 1.9%; branch 3 at q = (1/9, 0, 0), ×4, 55 cm⁻¹, 5.3 km/s, 2.1 ps, 1.7%. The modes nearest Γ also stand for the longer waves that the mesh misses, so their shares, and those of the lowest frequencies, depend on the mesh. The four-phonon rates are sampled at random, so the lifetime and share of a mode that is scattered mostly that way can be far off.", "It would be 38% higher without four-phonon scattering, the same with one isotope of each element, and 1% lower by relaxation times, which treat every collision as resisting the flow. Tunnelling between modes gives 39% of it, or 0.67 W/(m K), which is left out of the shares of the heat above. Our own correction for the longest sound waves, which phono3py's mesh samples poorly, gives 5% of the conductivity. In grains of 100 nm, whose walls scatter every phonon, it is 1.62 W/(m K), or 95% as much. Of the heat in those grains, tunnelling aside, half is carried below 135 cm⁻¹ and nine tenths below 320, and the lowest three branches carry 30%. With the bulk crystal's tunnelling, the conductivity within such a grain is 1.84 W/(m K) along a, 1.84 along b and 1.17 along c. Tunnelling isn't calculated again for the mean values without four-phonon scattering, with one isotope of each element and in grains, but is held at 0.67 W/(m K).", "By the fitted force constants, the lowest optical mode at Γ is 56 cm⁻¹, moving the atoms mostly perpendicular to c, with 68% of its kinetic energy on Ba (42% on Ba1 and 26% on Ba2) and 23% on Zr (23% on Zr2); and the lowest mode of the waves that double the cell, at q = (1/2, 1/2, 0), is 8 cm⁻¹, with 91% of its kinetic energy on O (27% on O2 and 26% on O3). Under 40 cm⁻¹ the fit can be off by tens of cm⁻¹, and can hide a weak instability.", "At 600 K its phonons are strongly damped. Heat then also shifts their frequencies, which is left out, and can change the value by a third or more.", "A separate calculation of its harmonic spectrum, by frozen waves, found no imaginary mode at its own wavevectors."]}, "run_times": {"this_property": ["Drawing of randomly displaced supercells: 2 s on 4 vCPUs (AMD EPYC).", "r²SCAN single point, 40 runs: from 8 s (68 atoms, 4 k-points) to 22 s (85 atoms, 2×2×2 k-mesh) on 16 vCPUs (AMD EPYC), summing to 7.8 min.", "r²SCAN single point, 32 runs: from 13 s (51 atoms, 3 k-points) to 40 s (85 atoms, 2 k-points) on 4 vCPUs, summing to 10 min.", "r²SCAN DFPT permittivity and Born charges with their ground state (17 atoms, 49 k-points, further k-points of its own for the field's response): 11 s on 16 vCPUs (AMD EPYC).", "phono3py and FourPhonon, phonon Boltzmann transport with three-phonon scattering and randomly sampled four-phonon processes, after a fit of force constants to given forces (17 atoms, 486 three-phonon q-points): 5.7 min on 16 vCPUs (AMD EPYC).", "Together these used 4.3 vCPU-hours."]}}